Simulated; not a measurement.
{"formula": "LaBS3", "space_group": "C2/m", "property": "electric field gradients and quadrupole couplings", "method": {"name": "r²SCAN", "program": "dft", "known_error": "In our tests on 74 crystals, 83 quadrupole couplings of various elements lay typically 10% from the measured ones, and within 25% four times in five, though small ones can be far off."}, "notes": ["The gradients are for atoms at rest. Vzz is the tensor's principal value of largest size. A coupling is the size of eQVzz/h, for the isotope's tabulated quadrupole moment Q (Stone, IAEA, INDC(NDS)-0833, 2021). A site's number counts its element's sites in the structure's order.", "The remaining notes are on the crystal's structure and ground state.", "The gap in r²SCAN is typically 20 to 30% too narrow, by our tests."], "caution": "The crystal's structure or ground state is in some doubt; see the notes after the results.", "values": {"sites": {"La": {"Vzz_1e21_V_per_m2": 10.4, "asymmetry": 0.36, "isotope": "139La", "quadrupole_coupling_size_MHz": 51.8, "highest_NQR_line_MHz": 11.0}, "B": {"Vzz_1e21_V_per_m2": 0.25, "asymmetry": 0.32, "Vzz_axis": "at 86° to its shortest bond (to S)", "isotope": "11B", "quadrupole_coupling_size_MHz": 0.246, "highest_NQR_line_MHz": 0.125}, "S1": {"Vzz_1e21_V_per_m2": -10.8, "asymmetry": 0.66, "isotope": "33S", "quadrupole_coupling_size_MHz": 18.1, "highest_NQR_line_MHz": 9.71}, "S2": {"Vzz_1e21_V_per_m2": 8.98, "asymmetry": 0.2, "isotope": "33S", "quadrupole_coupling_size_MHz": 15.1, "highest_NQR_line_MHz": 7.59}}}, "structure": {"cell": {"a": 10.349, "b": 8.309, "c": 4.576, "beta": 91.94}, "sites": [["La", "4i", 0.2012, 0, 0.7372], ["B", "4g", 0, 0.3394, 0], ["S", "4i", 0.4025, 0, 0.2108], ["S", "8j", 0.1187, 0.2101, 0.2243]], "relaxed_in": "r²SCAN", "starting_structure": "a calculated one from the Alexandria database"}, "ground_state": {"method": "r²SCAN", "program": "dft", "energy_above_hull_meV_per_atom": 101, "magnetic_order": "none"}, "notes_on_the_results": {"notes": ["By Löwdin's projections, B's p orbital along the axis of Vzz holds 0.76 electrons, and the two across it 0.78 each on average. These counts move charge from anions to cations, so they compare only between sites with like neighbours, and to about 0.03 electron. In our tests an imbalance of under 0.2 electron followed the gradient poorly.", "The remaining notes are on the crystal's structure and ground state.", "The crystal lies 101 meV per atom above another structure of this formula, one built by analogy with a form of PrBS₃, in space group Pna2_1."]}, "run_times": {"this_property": ["r²SCAN single point with electric field gradients (10 atoms, 192 k-points): 17 s on 4 vCPUs (Intel Xeon).", "r²SCAN single point (10 atoms, 192 k-points): 25 s on 4 vCPUs (Intel Xeon).", "Together these used 2.8 vCPU-minutes."]}}